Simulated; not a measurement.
{"formula": "Tb2Pt9Ge3", "space_group": "C2/c", "property": "plasma frequency and Fermi velocity", "method": {"name": "r²SCAN", "program": "Our DFT code and BoltzTraP2 26.3.1", "known_error": "In our tests on 28 metals, its plasma frequencies missed the measured ones by 13% in the median and were mostly too high, most of all in the magnets Fe and FeSn, at 1.7 and 2.6 times the measured."}, "notes": ["BoltzTraP2 interpolated the bands from 2573 irreducible k-points. The sums over the Fermi surface are at 300 K, without spin–orbit coupling. The plasma frequency is Drude's, unscreened. All electrons are taken to have one mean free path λ, which isn't calculated. Correlations that make electrons heavier are left out.", "The remaining notes are on the crystal's structure and ground state.", "Tb is calculated as trivalent, with its 4f electrons held in the core, so their moment and levels are left out. Its PAW file is pslibrary's, regenerated with an added f projector that was set by agreement with VASP.", "The ground state's values with spin–orbit coupling are our DFT code's without it, plus the changes that VASP finds in r²SCAN, since our DFT code can't add it with our PAW files that hold 4f electrons in the core."], "values": {"plasma_frequency_eV": 1.9, "rms_fermi_velocity_1e5_m_per_s": 2.61, "resistivity_times_mean_free_path_1e-16_ohm_m2": 39.7, "lowest_plasma_frequency_eV": 1.48, "highest_plasma_frequency_eV": 2.12, "resistivity_times_mean_free_path_along_best_axis_1e-16_ohm_m2": 33.1, "resistivity_times_mean_free_path_along_worst_axis_1e-16_ohm_m2": 60.3}, "structure": {"cell": {"a": 13.422, "b": 7.786, "c": 10.068, "beta": 116.76}, "sites": [["Tb", "8f", 0.169, 0.0852, 0.2514], ["Pt", "4e", 0, 0.3656, 0.25], ["Pt", "8f", 0.0599, 0.0834, 0.9246], ["Pt", "8f", 0.1055, 0.3075, 0.742], ["Pt", "8f", 0.1125, 0.4114, 0.0774], ["Pt", "8f", 0.2224, 0.4189, 0.4209], ["Ge", "4c", 0.25, 0.25, 0], ["Ge", "8f", 0.09, 0.2282, 0.4974]], "relaxed_in": "r²SCAN", "starting_structure": "a calculated one from the Materials Project"}, "ground_state": {"method": "r²SCAN", "program": "our DFT code", "energy_above_hull_meV_per_atom": 19, "magnetic_order_without_4f_moments": "none"}, "notes_on_the_results": {"notes": ["The plasma frequency is 2.12 eV at 3° from a, 2.05 along b and 1.48 at 3° from the normal to the ab plane, with a root mean square of 1.90. On their own k-mesh, these sums have 0.34 states per eV and atom at the Fermi level.", "The resistivity times λ is 33.1 × 10⁻¹⁶ Ω m² along a, 34.8 along b and 60.3 normal to the ab plane, with a harmonic mean of 39.7."]}, "run_times": {"this_property": ["Our DFT code, r²SCAN single point with band energies, 14 runs (28 atoms, 100 k-points): from 21 s (bands at 48 k-points) to 3.3 min (bands at 320 k-points) on 16 vCPUs, summing to 20 min.", "BoltzTraP2, band interpolation and Boltzmann transport, 5 runs (28 atoms): from 3 s (8 bands, 48 irreducible k-points) to 35 s (9 bands, 2,573 irreducible k-points) on 4 vCPUs (AMD EPYC), summing to 49 s.", "Together these used 5.5 vCPU-hours."]}}